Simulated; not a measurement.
{"formula": "MgB2O4", "space_group": "C2/c", "property": "surface energy and band edges", "of": {"face": "(1 0 0)", "termination": "B, with 2 O at 0.41 Å beneath it as cut"}, "method": {"name": "r²SCAN on a slab, with HSE06 for the band edges that are marked so", "program": "dft", "known_error": "In our tests on ten faces, ionisation energies were on average 0.4 eV off in HSE06 and 0.8 in r²SCAN, and up to 1.1 and 1.7 too low (MgO), and seven faces' affinities 0.3 and 0.4 eV off on average, and up to 0.9 and 1.2; the surface energy is untested."}, "notes": ["The cut breaks 16.1 B–O (1.52 Å) bonds per nm², for the two new faces together.", "The slab is bare and stoichiometric. A learned potential (PET-OMat) chose its cut and starting positions, from which r²SCAN relaxed it, with its middle held. A reconstruction may have been missed.", "The remaining notes are on the crystal's structure and ground state.", "The gap in r²SCAN is typically 20 to 30% too narrow, by our tests."], "caution": "Some of these results are doubtful; see the notes after them.", "values": {"surface_energy_J_per_m2": 0.51, "ionisation_energy_eV": 7.06, "electron_affinity_eV": -0.58, "ionisation_energy_hse06_eV": 7.92, "electron_affinity_hse06_eV": -0.83, "tensile_surface_stress_averaged_over_directions_N_per_m": 1.9, "outer_atoms_move_out_from_slab_middle_A": {"B": -0.31}}, "structure": {"cell": {"a": 9.274, "b": 5.597, "c": 4.439, "beta": 108.08}, "sites": [["Mg", "4e", 0, 0.1691, 0.25], ["B", "8f", 0.188, 0.392, 0.879], ["O", "8f", 0.1394, 0.4131, 0.538], ["O", "8f", 0.143, 0.151, 0.9774]], "relaxed_in": "r²SCAN", "starting_structure": "a calculated one from the Open Quantum Materials Database", "slab": {"atoms": 70, "thickness_A": 22.0, "surface_cell": {"a": 4.44, "b": 5.6, "gamma": 90.0}}}, "ground_state": {"method": "r²SCAN", "program": "dft", "energy_above_hull_meV_per_atom": 34, "magnetic_order": "none"}, "notes_on_the_results": {"notes": ["The slab's lowest empty level lies 1.3 eV below the crystal's conduction band. It isn't counted as a state of the face, since it is bound by under 0.7 eV, if at all, and so probably spreads into the vacuum.", "The gap is wider than any in our tests, so the band edges may be off by more than in those."]}, "run_times": {"this_property": ["The learned potential PET-OMat, first guess at the structure, which DFT may not use (14 atoms): 9 s on 4 vCPUs (AMD EPYC).", "The learned potential PET-OMat, screening and relaxations of candidate slabs, 3 runs (at most 128 atoms): from 94 s (1 face) to 6.4 min (15 faces) on 16 vCPUs, summing to 9.8 min.", "r²SCAN relaxation in a fixed cell (42 atoms, 12 k-points, cell with vacuum, 4 steps): 15 s on 4 vCPUs (AMD EPYC 9R45).", "r²SCAN single point (42 atoms, 20 k-points, cell with vacuum): 6 s on 16 vCPUs (AMD EPYC).", "r²SCAN single point, 2 runs (14 atoms, 120 k-points): 5 to 14 s each on 4 vCPUs (Intel Xeon).", "r²SCAN relaxation in a fixed cell, 5 runs (cell with vacuum): from 12 s (42 atoms, 12 k-points, 7 steps) to 31 s (112 atoms, 6 k-points, 5 steps) on 16 vCPUs (AMD EPYC), summing to 94 s.", "r²SCAN single point, 6 runs (cell with vacuum): from 10 s (70 atoms, 6 k-points) to 28 s (112 atoms, 12 k-points) on 16 vCPUs (AMD EPYC), summing to 1.9 min.", "r²SCAN single point, 3 runs: from 17 s to 42 s (both of those: 42 atoms, 9 k-points, cell with vacuum) on 4 vCPUs, summing to 91 s.", "r²SCAN single point with band energies, 3 runs (cell with vacuum): from 30 s (70 atoms, 20 k-points, bands at 33 k-points) to 58 s (112 atoms, 12 k-points, bands at 22 k-points) on 16 vCPUs (AMD EPYC), summing to 2.3 min.", "r²SCAN single point with band energies, 2 runs (14 atoms, bands at 1 k-point): 6 s (60 k-points) and 7 s (64 k-points) on 4 vCPUs (AMD EPYC).", "HSE06 single point with band energies (14 atoms, 60 k-points, bands at 1 k-point): 10 s on 16 vCPUs (AMD EPYC).", "HSE06 single point, 3 runs (cell with vacuum): from 24 s (42 atoms, 9 k-points) to 70 s (70 atoms, 6 k-points) on 16 vCPUs (AMD EPYC), summing to 2.1 min.", "Together these used 4.9 vCPU-hours.", "These runs were for 3 cuts of its faces together."]}}